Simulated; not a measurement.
{"formula": "Cr2RhIr", "space_group": "Cmmm", "property": "orbital make-up of the electronic states", "method": {"name": "r²SCAN, with Löwdin's projections of the states", "program": "our DFT code", "known_error": "In our tests on 61 crystals, our DFT code and VASP agreed within 0.05 eV on a centre and 1 point on a share nine times in ten, but another choice of orbitals often changes a share by 10 to 60% of itself, and typically moves a centre by 0.1 eV, or by 0.3 for an early metal's d and 0.7 for a metal's p."}, "notes": ["Our DFT code projects the states on free atoms' orbitals, made orthogonal by Löwdin's method, and our own script averages over energy, so counts and shares are approximate.", "A shell's centre is the mean energy of the middle 80% of its filled states, over all its element's atoms, and its marks are the means around their 10% and 90% points. Its count includes its share of the bonds, so a formally empty shell has one too.", "Energies are from the Fermi level, and states are counted down to −12 eV, or −17 for Cr 3d. A shell may have gaps between its marks, so its centre is a mean and needn't be a level. Weight in a distant band can pull a mark far out, and the centre too.", "Densities of states are of both spins, and are converged to about 5%, except beside narrow peaks and in dips. Those at the Fermi level are averaged over about 0.1 eV, so beside a steep edge they take in its tail.", "The rest of the states lies in shells that aren't named, such as most elements' outer s, or in no orbital, as between the atoms. Most metals' empty p shells aren't projected on, so their neighbours' counts and shares take in part of that weight.", "These states are calculated without spin–orbit coupling, which would split Ir 5d.", "The remaining notes are on the crystal's structure and ground state.", "r²SCAN puts the magnetic metals Cr, Fe and Co too low in energy beside many of their compounds, so one that has been made can seem unstable, most of all where that element is among its competing phases.", "r²SCAN can give a metal moments that are too large, or that the real one lacks, and can choose the wrong order.", "r²SCAN's large moments on Cr made several metals' volumes over 5% too large in our tests."], "structure": {"cell": {"a": 5.439, "b": 7.368, "c": 2.718}, "sites": [["Cr", "4e", 0.25, 0.25, 0], ["Rh", "2c", 0.5, 0, 0.5], ["Ir", "2d", 0, 0, 0.5]], "relaxed_in": "r²SCAN", "starting_structure": "a calculated one from the Alexandria database"}, "values": {"filled_shells": {"Cr 3d": {"electrons_per_atom": 4.9, "centre_eV": -2.01, "lower_mark_eV": -4.6, "upper_mark_eV": -0.4}, "Rh 4d": {"electrons_per_atom": 8.3, "centre_eV": -2.86, "lower_mark_eV": -4.9, "upper_mark_eV": -0.8}, "Ir 5d": {"electrons_per_atom": 8.0, "centre_eV": -3.22, "lower_mark_eV": -5.2, "upper_mark_eV": -0.8}}, "states_at_the_fermi_level_per_eV_per_atom": 1.08, "mean_states_per_eV_per_atom_in_ranges_from_the_fermi_level": {"−1.5 to 0 eV": 1.41, "−0.3 to 0 eV": 1.07, "0 to 0.3 eV": 0.98, "0 to 1.5 eV": 0.61}, "shares_at_the_fermi_level_percent": {"Cr 3d": 46, "Ir 5d": 19, "Rh 4d": 15, "the rest": 21}, "states_at_the_fermi_level_per_eV_per_atom_of_its_element": {"Cr 3d": 0.99, "Rh 4d": 0.63, "Ir 5d": 0.82}}, "ground_state": {"method": "r²SCAN", "program": "our DFT code", "energy_above_hull_meV_per_atom": 9, "magnetic_order": "antiferromagnetic"}, "notes_on_the_results": {"notes": ["Within 1.5 eV of the Fermi level the density of states, per eV and atom and averaged over about 0.1 eV, is highest (2.10) at −0.75 eV. Within 1.5 eV of the Fermi level it is lowest (0.36) at the upper end of that range."]}, "run_times": {"this_property": ["Our DFT code, r²SCAN single point with density of states (8 atoms, 9×9×9 k-mesh, 17×17×17 k-mesh for the density of states, spin-polarised): 2.4 min on 16 vCPUs (Intel Xeon)."]}}